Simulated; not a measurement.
{"film": "amorphous In–Ga–Zn oxide (In:Ga:Zn = 1:2:1)", "defect": "an oxygen vacancy", "method": "Plane-wave PAW DFT in VASP 6.6.1, with the potentials In_d, Ga_d_GW, Zn, O and H, at 450 eV, in a periodic amorphous cell of about 72 metal atoms, made self-consistent at the one k-point (¼, ¼, ¼). Each run begins with a rough one in PBEsol, which in a charged cell gives a BRMIX warning, as it starts from neutral atoms. Every run is a single point at a structure that r²SCAN relaxed in our DFT code, in a cell that a learned potential had quenched. A defect's structure is a minimum from a search about one site. It needn't be the lowest there, nor its charge the stable one. The cell has one defect for about 100 O, and a uniform background cancels any charge. Its O are matched to the perfect film's by the least movement, which also names any vacant site, and a distance from the defect is from the nearest of that site and its H. The O K edge is the absorption of X-rays by one O's 1s electron, in the dipole approximation, as the mean of three polarisations. The cell is made self-consistent, without spin, with a whole 1s electron or half of one taken from that O and from the cell, in the meta-GGA r²SCAN or LAK. With that density held, the empty levels are found at four special k-points. A line's energy is its level, plus the cost in total energy of the whole hole in the same functional, plus one constant for each method, which puts crystalline ZnO's highest peak at 537.6 eV, the median of seven published spectra, which span 1.1 eV. Lines are Gaussians, 1 eV wide at half height, and there are no vibrations or excitations of a second electron. Everything is for 528 to 548 eV. The edge is where the cross-section first reaches 0.25 Mb, the mean energy is weighted by it, and a peak is a maximum that stands out by 3% of the highest. An initial-state shift is the depth of r²SCAN's 1s level with no hole, less the mean in the perfect cell. For that, the levels of the half of the atoms that lie furthest from the defect are aligned with the perfect cell's. The O is the hydroxyl's, or at a vacancy the one within 4 Å whose level the vacancy changes most, up or down. It's compared with the O at the same site of the perfect film. A film's spectrum would be the mean over all its O. The initial-state shifts aren't corrected for the charged defect's periodic images or background. In, Ga and Zn count as bonded to O within 2.65, 2.35 and 2.5 Å, and to H within 2.45, 2.2 and 2.25, and H to O within 1.3.", "film's_making": "The film is modelled by 8 cubic, periodic and stoichiometric cells of 171 atoms, with no surface and no hydrogen of their own. A learned potential cooled each from a melt, at 10 K/ps from 1,900 to 700 K, at no pressure. r²SCAN relaxed the cells to zero pressure, though a cube keeps a shear stress of about 1 GPa, and aged them: it put a vacancy (neutral, and +2) or a proton at each O, or a hydride beside each metal atom, relaxed, undid that and relaxed again, and kept any form that was over 0.04 eV lower with no O–O or metal–metal bond. A wider search can still find lower ones. A sputtered or ALD film isn't made so, and its structure may differ.", "known_errors": "At three sites in r²SCAN with a whole hole, a 3×3×3 mesh in place of the four k-points changed the cross-section by 1% on average, and moved the edge and peaks by at most 0.1 eV, though a faint peak can come or go. No larger cell was tried, and no second code has repeated a spectrum.", "lab_check": "Six measured peaks of crystalline β-Ga₂O₃, In₂O₃ and Mg(OH)₂ were compared with our nearest ones. On the scale that we had fixed beforehand, from the highest peaks of ZnO and MgO, r²SCAN's with a whole hole were 1.0 eV off on average, or 30% of the peaks' spacing, which misses our bar of 15%. That matched different peaks of MgO, so after seeing the spectra we set the scale here on ZnO alone. On it the miss is 0.5 eV (15%) with a whole hole in either functional, which is no fresh test. Half a hole does as well on the oxides, but gives no separate first peak in the hydroxide. The heights weren't checked, and we found no measured spectrum of a film like these or of a defect.", "series": "O K edges: oxygen vacancies in amorphous In–Ga–Zn oxide (In:Ga:Zn = 1:2:1)", "cell": {"name": "cell 3, site 150", "atoms_with_no_defect": "In18 Ga36 Zn18 O99", "side_Å": 12.83, "film's_density_g/cm³": 5.66}, "charge": "+2", "metals_about_the_vacant_site_in_the_perfect_film": "InGa2", "atoms_within_4_Å_of_the_defect_or_described_below,_by_their_numbers_in_this_cell,_xyz_in_Å": "the vacant site: 0.00 0.00 0.00; Ga 20: 0.65 1.57 -1.25; O 81: 1.74 1.25 0.44; In 3: 0.80 0.34 2.22; Ga 34: -2.01 -0.36 -1.41; O 119: -0.36 -1.38 2.04; O 107: -0.78 0.69 -2.32; O 136: 1.77 0.26 -2.04; O 110: -0.66 2.63 -0.41; O 132: -0.95 1.55 2.28; O 127: -1.89 -2.09 -0.95; O 130: -3.08 0.73 -0.37; Ga 19: 0.51 -2.84 1.39; O 146: 1.97 -2.52 0.34; Ga 43: -0.56 3.12 1.36; In 16: 3.43 0.23 -0.86; O 82: 0.29 -2.39 -2.77; O 150: 2.50 -0.92 2.75; In 5: 0.88 -0.44 -3.74; Zn 57: -3.62 0.25 1.49; Zn 68: -2.36 2.92 -1.35", "about_this_form": ["A wider search in r²SCAN has since found a lower form at this site and charge."], "O": "atom 107", "is": "the most changed O within 4 Å", "neighbours_(and_how_many_O_each_metal_has)": "Ga at 1.85 Å (4 O), Ga at 1.99 Å (5 O), In at 2.24 Å (6 O), In at 2.47 Å (6 O)", "from_the_defect_Å": 2.54, "in_the_perfect_film": "Ga at 1.93 Å (4 O), Ga at 2.09 Å (6 O), In at 2.14 Å (6 O), In at 2.33 Å (6 O)", "moved_from_there_Å": 0.1, "initial-state_shift_in_r²SCAN_eV": 0.67, "of_which_the_change_from_the_perfect_film_eV": 0.71, "absorption_in_the_perfect_film": {"cross-section_in_Mb_at_every_0.5_eV_from_528_eV": {"r²SCAN, whole hole": "0.00 0.00 0.00 0.00 0.00 0.00 0.02 0.06 0.16 0.36 0.58 0.80 1.07 1.18 0.95 0.76 0.73 0.71 0.64 0.68 0.82 0.87 0.85 0.90 0.89 0.70 0.54 0.45 0.39 0.36 0.31 0.26 0.27 0.29 0.29 0.29 0.29 0.28 0.27 0.31 0.35", "r²SCAN, half a hole": "0.00 0.00 0.00 0.00 0.00 0.02 0.05 0.11 0.23 0.37 0.51 0.67 0.94 1.15 1.07 0.91 0.85 0.76 0.72 0.79 0.89 0.96 1.02 1.16 1.17 1.00 0.82 0.65 0.55 0.46 0.39 0.36 0.37 0.37 0.35 0.35 0.32 0.30 0.32 0.36 0.39", "LAK, whole hole": "0.00 0.00 0.00 0.00 0.00 0.00 0.02 0.07 0.18 0.37 0.57 0.79 1.06 1.15 0.92 0.75 0.72 0.69 0.61 0.64 0.76 0.81 0.79 0.85 0.86 0.68 0.54 0.47 0.40 0.35 0.31 0.27 0.28 0.30 0.28 0.28 0.29 0.27 0.27 0.30 0.34"}, "peaks_in_eV_(and_Mb)": {"r²SCAN, whole hole": "534.4 (1.19), 539.7 (0.92)", "r²SCAN, half a hole": "534.6 (1.15), 539.7 (1.20)", "LAK, whole hole": "534.3 (1.16), 539.8 (0.88)"}, "edge_eV": {"r²SCAN, whole hole": 532.25, "r²SCAN, half a hole": 532.06, "LAK, whole hole": 532.22}, "mean_energy_eV": {"r²SCAN, whole hole": 538.46, "r²SCAN, half a hole": 538.77, "LAK, whole hole": 538.47}}, "absorption_with_the_defect": {"cross-section_in_Mb_at_every_0.5_eV_from_528_eV": {"r²SCAN, whole hole": "0.00 0.00 0.00 0.00 0.00 0.00 0.01 0.04 0.13 0.37 0.80 1.14 1.11 0.99 0.99 0.90 0.69 0.58 0.58 0.58 0.60 0.68 0.74 0.73 0.72 0.68 0.61 0.52 0.46 0.40 0.36 0.34 0.30 0.29 0.29 0.31 0.33 0.35 0.35 0.34 0.34", "r²SCAN, half a hole": "0.00 0.00 0.00 0.00 0.00 0.00 0.02 0.06 0.16 0.35 0.64 0.93 1.14 1.20 1.14 1.00 0.81 0.71 0.68 0.68 0.73 0.80 0.83 0.88 0.93 0.91 0.80 0.71 0.60 0.52 0.47 0.40 0.37 0.36 0.36 0.38 0.39 0.40 0.38 0.36 0.38", "LAK, whole hole": "0.00 0.00 0.00 0.00 0.00 0.00 0.02 0.06 0.17 0.45 0.86 1.08 0.99 0.91 0.93 0.87 0.69 0.59 0.58 0.55 0.56 0.64 0.69 0.69 0.69 0.66 0.58 0.51 0.46 0.40 0.35 0.32 0.29 0.29 0.29 0.30 0.33 0.35 0.35 0.33 0.33"}, "peaks_in_eV_(and_Mb)": {"r²SCAN, whole hole": "533.7 (1.17), 539.1 (0.74)", "r²SCAN, half a hole": "534.4 (1.20), 540.1 (0.94), 546.3 (0.40)", "LAK, whole hole": "533.5 (1.09), 539.1 (0.69)"}, "edge_eV": {"r²SCAN, whole hole": 532.3, "r²SCAN, half a hole": 532.27, "LAK, whole hole": 532.18}, "mean_energy_eV": {"r²SCAN, whole hole": 538.52, "r²SCAN, half a hole": 538.8, "LAK, whole hole": 538.49}}, "change_from_the_perfect_film_eV": {"edge": {"r²SCAN, whole hole": 0.05, "r²SCAN, half a hole": 0.21, "LAK, whole hole": -0.04}, "mean energy": {"r²SCAN, whole hole": 0.06, "r²SCAN, half a hole": 0.03, "LAK, whole hole": 0.03}}, "run_times": ["r²SCAN ground state, with core levels and field gradients, in VASP, 2 runs (170 to 171 atoms): 685 to 829 s each on 16 vCPUs (AMD EPYC, Intel Xeon).", "r²SCAN single point with a core hole, and its absorption at that density, in VASP, 2 runs (170 to 171 atoms): 2,343 to 2,440 s each on 16 vCPUs (Intel Xeon).", "r²SCAN single point with half a core hole, and its absorption at that density, in VASP, 2 runs (170 to 171 atoms): 1,661 to 2,420 s each on 16 vCPUs (AMD EPYC, Intel Xeon).", "LAK single point with a core hole, and its absorption at that density, in VASP, 2 runs (170 to 171 atoms): 1,864 to 2,587 s each on 16 vCPUs (AMD EPYC).", "LAK ground state, with core levels and field gradients, in VASP, 2 runs (170 to 171 atoms): 496 to 876 s each on 16 vCPUs (Intel Xeon)."]}